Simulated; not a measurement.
{"formula": "Sr2PdZn4Si3", "space_group": "P-4m2", "property": "electric field gradients and quadrupole couplings", "method": {"name": "r²SCAN", "program": "our DFT code", "known_error": "In our tests on 74 crystals, 83 quadrupole couplings of various elements lay typically 10% from the measured ones, and within 25% four times in five, though small ones can be far off."}, "notes": ["The gradients are for atoms at rest. Vzz is the tensor's principal value of largest size. A coupling is the size of eQVzz/h, for the isotope's tabulated quadrupole moment Q (Stone, IAEA, INDC(NDS)-0833, 2021). A site's number counts its element's sites in the structure's order.", "The gradient at Pd is what is left of large parts that cancel. In our repeats of gradients over 0.3 × 10²¹ V/m² that passed our other checks, our DFT code's and VASP's sizes differed by over a quarter at 3 of 36 sites of Pd and 12 of 55 of Pt."], "caution": "Some of these results are doubtful; see the notes after them.", "values": {"sites": {"Sr": {"Vzz_1e21_V_per_m2": 1.47, "asymmetry": 0.1, "isotope": "87Sr", "quadrupole_coupling_size_MHz": 10.8, "highest_NQR_line_MHz": 1.8}, "Pd": {"Vzz_1e21_V_per_m2": 8.33, "asymmetry": 0.0, "isotope": "105Pd", "quadrupole_coupling_size_MHz": 133, "highest_NQR_line_MHz": 39.9}, "Zn1": {"Vzz_1e21_V_per_m2": -2.75, "asymmetry": 0.0, "Vzz_axis": "along c", "isotope": "67Zn", "quadrupole_coupling_size_MHz": 8.11, "highest_NQR_line_MHz": 2.43}, "Zn2": {"Vzz_1e21_V_per_m2": -2.23, "asymmetry": 0.0, "Vzz_axis": "along c", "isotope": "67Zn", "quadrupole_coupling_size_MHz": 6.59, "highest_NQR_line_MHz": 1.98}, "Zn3": {"Vzz_1e21_V_per_m2": -2.7, "asymmetry": 0.84, "Vzz_axis": "along c (towards a neighbouring Si)", "isotope": "67Zn", "quadrupole_coupling_size_MHz": 7.96, "highest_NQR_line_MHz": 2.16}, "Si1": {"Vzz_1e21_V_per_m2": -4.06, "asymmetry": 0.0}, "Si2": {"Vzz_1e21_V_per_m2": 0.26, "asymmetry": 0.44}}}, "structure": {"cell": {"a": 4.264, "c": 10.477}, "sites": [["Sr", "2g", 0, 0.5, 0.2496], ["Pd", "1a", 0, 0, 0], ["Zn", "1c", 0.5, 0.5, 0.5], ["Zn", "1d", 0, 0, 0.5], ["Zn", "2g", 0, 0.5, 0.8696], ["Si", "1b", 0.5, 0.5, 0], ["Si", "2g", 0, 0.5, 0.6336]], "relaxed_in": "r²SCAN", "starting_structure": "a calculated one from the Alexandria database"}, "ground_state": {"method": "r²SCAN", "program": "our DFT code", "energy_above_hull_meV_per_atom": 70, "magnetic_order": "none"}, "notes_on_the_results": {"notes": ["At Sr, Pd, Si1 and Si2, a coarser mesh of k-points may change the gradient by up to a quarter, or by 0.04 × 10²¹ V/m² where it is small.", "Where the asymmetry is near 1, Vzz's sign and axis say little."]}, "run_times": {"this_property": ["Our DFT code, r²SCAN single point with electric field gradients (10 atoms, 2,048 k-points): 20 s on 16 vCPUs (AMD EPYC).", "Our DFT code, r²SCAN single point with electric field gradients (10 atoms, 968 k-points): 34 s on 4 vCPUs (AMD EPYC).", "Together these used 7.6 vCPU-minutes."]}}